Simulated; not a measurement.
{"formula": "C14H16", "space_group": "P-1", "property": "refractive index and optical absorption", "method": {"name": "r²SCAN+rVV10 by independent particles, moved to HSE06's gap, without excitons, local fields, phonons or spin–orbit coupling", "program": "dft", "known_error": "In our tests on three crystals of molecules or rare-gas atoms the refractive index was 6 to 9% too high, partly because their relaxed cells are denser than the measured ones."}, "notes": ["Local fields, which are strong in a molecule or a molecular ion, would lower the index most along its bonds, and can halve the birefringence.", "The onsets rest on HSE06's gap, which is too narrow in such crystals, and leave out excitons, which lower a real edge and so take back much of that error, or reverse it. In our two tests, that gap lay 0.3 and 0.4 eV above the measured edge of absorption.", "The remaining notes are on the crystal's structure and ground state.", "In a crystal of molecules, the gap in r²SCAN+rVV10 was typically 35 to 45% narrower than by G₀W₀ in our tests."], "values": {"refractive_index_at_long_wavelengths": 1.7, "electronic_permittivity": 2.91, "refractive_index_at_589_nm": 1.73, "refractive_index_at_589_nm_by_polarisation": {"at 43° from c": 1.67, "at 28° from a": 1.69, "at 23° from b": 1.82}, "birefringence_at_long_wavelengths": 0.131, "birefringence_at_589_nm": 0.15, "abbe_number": 42, "onset_of_direct_absorption_at_1_per_μm_eV": 5.44, "onset_above_band_gap_eV": 0.05, "onset_of_direct_absorption_at_10_per_μm_eV": 5.54, "direct_absorption_at_589_nm_per_μm": 0, "efficiency_of_an_ideal_solar_cell_0.5_μm_thick_by_direct_absorption_percent": 0.0}, "structure": {"cell": {"a": 6.227, "b": 8.431, "c": 10.402, "alpha": 67.51, "beta": 81.26, "gamma": 74.58}, "sites": [["C", "2i", 0.0127, 0.1172, 0.1277], ["C", "2i", 0.0033, 0.2522, 0.1673], ["C", "2i", 0.146, 0.8231, 0.3846], ["C", "2i", 0.2228, 0.2508, 0.206], ["C", "2i", 0.2403, 0.9971, 0.1399], ["C", "2i", 0.2442, 0.3318, 0.3085], ["C", "2i", 0.2669, 0.8047, 0.2522], ["C", "2i", 0.2621, 0.8978, 0.4342], ["C", "2i", 0.3006, 0.4212, 0.1566], ["C", "2i", 0.2918, 0.2824, 0.7968], ["C", "2i", 0.3429, 0.4015, 0.6491], ["C", "2i", 0.3807, 0.0822, 0.197], ["C", "2i", 0.4647, 0.9302, 0.3355], ["C", "2i", 0.5073, 0.7742, 0.287], ["H", "2i", -0.0164, 0.7953, 0.424], ["H", "2i", 0.1264, 0.9059, 0.9084], ["H", "2i", 0.1432, 0.6445, 0.8301], ["H", "2i", 0.0912, 0.3926, 0.3532], ["H", "2i", 0.1864, 0.5414, 0.0986], ["H", "2i", 0.1524, 0.2208, 0.8142], ["H", "2i", 0.2297, 0.7092, 0.2171], ["H", "2i", 0.2378, 0.4192, 0.5683], ["H", "2i", 0.2108, 0.9411, 0.5219], ["H", "2i", 0.3118, 0.9863, 0.0399], ["H", "2i", 0.3148, 0.3189, 0.8823], ["H", "2i", 0.3807, 0.266, 0.3777], ["H", "2i", 0.4001, 0.5179, 0.6353], ["H", "2i", 0.395, 0.0522, 0.6243], ["H", "2i", 0.4753, 0.4138, 0.1227], ["H", "2i", 0.5258, 0.1122, 0.1269]], "relaxed_in": "r²SCAN+rVV10", "starting_structure": "a measured one from the Crystallography Open Database"}, "ground_state": {"method": "r²SCAN+rVV10", "program": "dft", "energy_above_hull_meV_per_atom": 224, "magnetic_order": "none"}, "notes_on_the_results": {"notes": ["Every transition is moved up by 0.95 eV, which makes the least direct gap 5.44 eV, as in HSE06. The band gap in HSE06 is 5.38 eV, and without phonons nothing is absorbed between the two.", "The transition across r²SCAN+rVV10's least direct gap, at Γ, is forbidden or nearly so: its Kane energy 2|p|²/m is under 0.01 eV. The first transition at that point whose mean Kane energy is 1 eV or more lies 0.29 eV higher.", "Some polarisation reaches 1 per μm at 5.44 eV, and at 5.85 eV all of them do, a spread of 0.42 eV. The first polarisation lies at 22° from b and the last at 41° from c, 84° apart.", "Up to 12 eV, the mean ε₂, smoothed by 0.1 eV, has peaks of 3.8 at 6.1 eV, 3.0 at 10.0 eV and 3.3 at 11.1 eV.", "The remaining notes are on the crystal's structure and ground state.", "Its volume ends 8% smaller than in the measured structure from which it began. The calculation leaves out thermal and zero-point expansion."]}, "run_times": {"this_property": ["HSE06 single point with band energies (60 atoms, 12 k-points, bands at 6 k-points): 35 s on 16 vCPUs (Intel Xeon).", "r²SCAN+rVV10 single point with independent-particle optics (60 atoms, 45 k-points, 201 bands, k·p interpolation between the k-points): 45 s on 16 vCPUs (Intel Xeon).", "r²SCAN+rVV10 single point with independent-particle optics (60 atoms, 45 k-points, 1 k-point for the optics, 85 empty bands): 13 s on 16 vCPUs (AMD EPYC).", "Together these used 25 vCPU-minutes."]}}